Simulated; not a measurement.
{"formula": "Ir2HfAl", "space_group": "P4/mmm", "property": "plasma frequency and Fermi velocity", "method": {"name": "r²SCAN", "program": "The DFT code and BoltzTraP2 26.3.1", "known_error": "In our tests on 28 metals, its plasma frequencies missed the measured ones by 13% in the median and were mostly too high, most of all in the magnets Fe and FeSn, at 1.7 and 2.6 times the measured."}, "notes": ["BoltzTraP2 interpolated the bands from 312 irreducible k-points. The sums over the Fermi surface are at 300 K, without spin–orbit coupling. The plasma frequency is Drude's, unscreened. All electrons are taken to have one mean free path λ, which isn't calculated. Correlations that make electrons heavier are left out."], "caution": "The crystal's structure or ground state is in some doubt; see the notes after the results.", "structure": {"cell": {"a": 2.993, "c": 6.842}, "sites": [["Ir", "2g", 0, 0, 0.2752], ["Hf", "1c", 0.5, 0.5, 0], ["Al", "1d", 0.5, 0.5, 0.5]], "relaxed_in": "r²SCAN", "starting_structure": "a calculated one from the Alexandria database"}, "values": {"plasma_frequency_eV": 6.24, "rms_fermi_velocity_1e5_m_per_s": 8.26, "resistivity_times_mean_free_path_1e-16_ohm_m2": 11.2, "lowest_plasma_frequency_eV": 5.76, "highest_plasma_frequency_eV": 7.1, "resistivity_times_mean_free_path_along_best_axis_1e-16_ohm_m2": 8.72, "resistivity_times_mean_free_path_along_worst_axis_1e-16_ohm_m2": 13.1}, "ground_state": {"method": "r²SCAN", "program": "dft", "energy_above_hull_meV_per_atom": 40, "magnetic_order": "none"}, "notes_on_the_results": {"notes": ["The plasma frequency is 5.76 eV in the ab plane and 7.10 along c, with a root mean square of 6.24. On their own k-mesh, these sums have 0.33 states per eV and atom at the Fermi level.", "The resistivity times λ is 13.1 × 10⁻¹⁶ Ω m² in the ab plane and 8.72 along c, with a harmonic mean of 11.2.", "The remaining notes are on the crystal's structure and ground state.", "The crystal lies 40 meV per atom above another structure of this formula, one from OQMD in space group I4/mmm."]}, "run_times": {"this_property": ["r²SCAN single point with band energies, 3 runs (4 atoms, 648 k-points): from 7 s (bands at 126 k-points) to 21 s (bands at 320 k-points) on 4 vCPUs, summing to 43 s.", "BoltzTraP2, band interpolation and Boltzmann transport, 2 runs (4 atoms, 6 bands): 9 s (126 irreducible k-points) and 13 s (312 irreducible k-points) on 4 vCPUs (AMD EPYC).", "Together these used 4.3 vCPU-minutes."]}}